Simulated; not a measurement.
{"material": "amorphous Sb₂₂Ge₂₀Se₃₁Te₂₇", "family": "infrared chalcogenide glasses", "design": {"base": "Sb", "second": "Ge", "second_percent": 20, "third": "Se", "third_percent": 31, "fourth": "Te", "fourth_percent": 27}, "nominal_atomic_percent": {"Ge": 20.0, "Sb": 22.0, "Se": 31.0, "Te": 27.0}, "method": "One cell of this glass, which learned potentials quenched from the melt and DFT then relaxed. One cell's values scatter about the glass's. The melts were cooled under a load, which was chosen to bring six trial glasses near their measured densities. So fast a quench leaves more disorder than a real glass has, and the composition may really crystallise or unmix. VASP then calculated the cells in r²SCAN+rVV10 at one k-point, without spin. A cell counts as relaxed if no force is over 0.15 eV/Å. A learned potential proposes how the ions follow a strain or a field, and directions in which it slides are pinned. That can leave one cell's modulus a fifth too high. The moduli are Voigt's averages, an upper bound. Neighbours are counted within 0.4 Å of the sum of their covalent radii but not across four-membered rings, and their means are over the atoms. The mean bond length averages each kind of bond's median. The formation energy is from the elements' crystals and molecules, whose runs had their own cutoff and k-meshes, with no correction. The electrons' responses are plain r²SCAN's. The spectrum is of independent electrons on a finer mesh, with the empty bands raised by HSE06's shift. Tauc's line is fitted where α is 100,000 to 400,000 per cm. The index is at 1550 nm, from that spectrum alone. The index leaves out the defects' absorption, below the Tauc gap or under 0.25 eV in r²SCAN. A nearly gapless cell's index can be a fifth from the others'.", "check_against_measurements": {"summary": "Against measurements on chalcogenide films and glasses, this method's mean error, and its root-mean-square error in a change, were: density 3% low and 4% (32 cases, and 1 with no value); Young's modulus 14% low and 20% (32 cases); index 7% high and 11% (18 cases); dielectric constant κ 4% high and 24% (8 cases, and 2 with no value); Tauc gap 22% low and 29% (27 cases). Over amorphous materials of all sorts, they were 1% high and 2% for 50 bond lengths, and 1% high and 13% for 53 coordination numbers. Between like materials the Tauc gap did no better than predicting no change. There were too few cases to judge dielectric constant κ. No formation energy or thermal conductivity was compared.", "properties": {"density": {"bar": "met", "least_change_taken_as_resolved": "10%"}, "Young's modulus": {"bar": "missed, with an error in a change of 20%, against a bar of 13% and 44% for predicting no change", "least_change_taken_as_resolved": "22%"}, "refractive index": {"bar": "missed, with an error in a change of 11%, against a bar of 3.5% and 22% for predicting no change", "least_change_taken_as_resolved": "13%"}, "mean bond length": {"bar": "missed, with an error in a change of 2.7% among films, against a bar of 2% and 22% for predicting no change", "least_change_taken_as_resolved": "4%"}, "mean coordination number": {"bar": "missed, with an error in a change of 13% (15% among films), against a bar of 10% and 69% for predicting no change", "least_change_taken_as_resolved": "17%"}}, "failed": {"Tauc gap, between like materials": "an error in a change of 29%, against a bar of 9% and 24% for predicting no change"}}, "atoms_in_the_cell": {"Ge": 20, "Sb": 22, "Se": 31, "Te": 27}, "density_g_per_cm3": 5.339, "youngs_modulus_gpa": 24.142, "mean_coordination": 2.66, "mean_bond_length_angstrom": 2.643, "formation_energy_ev_per_atom": -0.079, "static_dielectric_constant": 27.509, "refractive_index": 4.163, "tauc_gap_ev": 0.695, "bulk_modulus_gpa": 17.95, "shear_modulus_gpa": 9.461, "electronic_dielectric_constant": 14.07, "hse06_gap_between_levels_at_gamma_ev": 0.911, "failures": [], "structure_from_the_learned_potential": {"cubic_cell_side_angstrom": 14.558, "positions_angstrom": {"Ge": [[0.641, 5.548, 9.725], [13.143, 9.841, 0.236], [13.15, 7.384, 3.304], [10.935, 3.467, 3.22], [1.134, 11.413, 3.437], [2.741, 4.783, 6.133], [10.902, 0.019, 9.623], [0.169, 3.495, 13.143], [2.472, 2.749, 4.801], [11.319, 5.83, 2.383], [13.719, 13.548, 8.426], [0.679, 6.109, 6.234], [10.363, 4.521, 6.414], [7.978, 5.899, 7.866], [1.333, 8.561, 10.087], [6.808, 7.296, 10.908], [7.32, 13.934, 12.251], [0.44, 8.6, 6.194], [5.331, 2.634, 7.422], [7.99, 8.39, 7.78]], "Sb": [[5.35, 12.781, 0.552], [3.961, 8.68, 14.2], [9.926, 1.68, 13.64], [3.641, 3.188, 0.354], [9.796, 11.337, 12.934], [5.667, 11.698, 3.339], [1.124, 12.258, 13.061], [3.387, 1.092, 11.036], [10.964, 9.143, 11.462], [8.18, 9.305, 14.438], [14.225, 14.523, 4.503], [11.156, 5.244, 13.084], [8.524, 12.304, 6.607], [2.216, 0.076, 1.735], [3.823, 6.162, 2.74], [9.837, 0.197, 2.873], [2.575, 13.568, 7.34], [9.547, 9.025, 3.715], [11.232, 0.058, 5.424], [3.58, 5.284, 11.824], [11.818, 7.389, 8.285], [13.74, 13.848, 0.01]], "Se": [[14.46, 12.587, 6.24], [12.868, 1.158, 8.458], [11.894, 3.013, 5.41], [14.348, 7.113, 11.285], [13.812, 5.007, 7.848], [3.065, 3.523, 8.086], [8.211, 1.421, 11.534], [9.137, 7.229, 11.574], [5.522, 4.514, 1.712], [0.837, 1.611, 6.161], [11.876, 12.3, 9.109], [1.234, 13.36, 9.635], [8.328, 12.193, 10.986], [7.849, 13.655, 0.004], [10.062, 9.406, 8.398], [5.903, 10.379, 13.579], [11.271, 8.524, 14.148], [11.105, 6.732, 5.842], [2.472, 6.84, 8.872], [14.025, 10.313, 12.638], [4.693, 0.759, 1.396], [1.486, 1.397, 13.44], [1.173, 3.52, 10.818], [8.431, 10.761, 2.074], [9.074, 4.25, 14.144], [14.5, 5.547, 4.051], [8.716, 2.554, 3.203], [12.763, 5.199, 0.59], [10.714, 11.937, 5.323], [13.109, 9.226, 4.892], [5.044, 8.348, 2.097]], "Te": [[11.984, 2.722, 11.983], [12.478, 11.884, 1.681], [4.85, 1.832, 4.881], [3.138, 13.195, 4.095], [4.76, 6.222, 5.479], [2.097, 5.63, 14.193], [5.195, 2.972, 12.32], [2.608, 9.624, 5.029], [12.143, 1.709, 1.766], [3.09, 9.972, 11.268], [11.805, 13.852, 12.564], [14.286, 9.801, 8.379], [4.701, 13.362, 12.05], [5.052, 0.192, 8.655], [3.612, 10.843, 7.349], [0.283, 8.34, 1.529], [8.89, 6.716, 2.153], [7.25, 9.186, 5.397], [10.201, 4.961, 9.029], [6.115, 9.261, 9.369], [5.825, 6.601, 13.236], [1.374, 2.768, 2.452], [2.455, 11.299, 0.847], [9.089, 0.458, 7.434], [6.283, 5.095, 9.58], [7.15, 13.735, 4.564], [7.877, 4.446, 5.718]]}}, "structure_relaxed_by_dft": {"cubic_cell_side_angstrom": 14.609, "positions_angstrom": {"Ge": [[0.598, 5.526, 9.759], [13.137, 9.909, 0.288], [13.214, 7.412, 3.4], [11.044, 3.536, 3.188], [1.143, 11.397, 3.422], [2.788, 4.751, 6.135], [10.92, 14.535, 9.683], [0.151, 3.527, 13.217], [2.458, 2.701, 4.821], [11.39, 5.912, 2.403], [13.766, 13.618, 8.425], [0.75, 6.139, 6.288], [10.348, 4.466, 6.386], [7.954, 5.896, 7.809], [1.365, 8.531, 10.188], [6.854, 7.31, 10.878], [7.297, 13.967, 12.26], [0.502, 8.635, 6.296], [5.32, 2.62, 7.506], [7.972, 8.402, 7.72]], "Sb": [[5.356, 12.848, 0.531], [3.973, 8.654, 14.276], [9.991, 1.684, 13.652], [3.694, 3.206, 0.399], [9.722, 11.405, 13.066], [5.698, 11.792, 3.321], [1.06, 12.324, 13.219], [3.396, 1.121, 11.081], [10.94, 9.224, 11.615], [8.135, 9.325, 14.439], [14.151, 14.592, 4.47], [11.191, 5.326, 13.145], [8.599, 12.368, 6.625], [2.194, 0.049, 1.702], [3.912, 6.217, 2.787], [10.053, 0.209, 2.952], [2.567, 13.795, 7.309], [9.541, 9.098, 3.644], [11.319, 0.069, 5.592], [3.592, 5.305, 11.893], [11.813, 7.411, 8.151], [13.791, 13.957, 0.079]], "Se": [[14.594, 12.696, 6.256], [12.892, 1.158, 8.573], [11.98, 3.058, 5.395], [14.328, 7.118, 11.296], [13.882, 4.989, 7.841], [3.045, 3.484, 8.119], [8.276, 1.382, 11.544], [9.192, 7.216, 11.576], [5.56, 4.502, 1.761], [0.66, 1.695, 6.113], [11.948, 12.295, 9.064], [1.263, 13.522, 9.592], [8.262, 12.142, 11.06], [7.812, 13.758, 14.596], [10.036, 9.373, 8.438], [5.888, 10.42, 13.611], [11.26, 8.573, 14.273], [10.952, 6.709, 5.781], [2.47, 6.792, 8.948], [14.051, 10.365, 12.755], [4.692, 0.768, 1.41], [1.442, 1.414, 13.502], [1.133, 3.516, 10.875], [8.398, 10.813, 2.012], [9.101, 4.244, 14.1], [0.026, 5.615, 4.073], [8.843, 2.56, 3.151], [12.842, 5.294, 0.598], [10.798, 12.028, 5.309], [13.133, 9.196, 5.058], [5.184, 8.357, 2.119]], "Te": [[12.061, 2.771, 12.07], [12.539, 11.962, 1.73], [4.824, 1.719, 4.971], [3.137, 13.242, 4.055], [4.84, 6.217, 5.543], [2.138, 5.681, 14.292], [5.221, 2.979, 12.37], [2.689, 9.669, 5.076], [12.271, 1.808, 1.716], [3.163, 9.824, 11.421], [12.103, 14.026, 12.472], [14.541, 9.917, 8.481], [4.672, 13.386, 12.028], [5.059, 0.231, 8.758], [3.764, 11.107, 7.216], [0.247, 8.433, 1.619], [8.934, 6.732, 2.181], [7.242, 9.149, 5.311], [10.232, 5.034, 8.992], [5.995, 9.203, 9.271], [5.866, 6.636, 13.231], [1.404, 2.735, 2.44], [2.463, 11.241, 0.857], [8.925, 0.358, 7.719], [6.34, 5.036, 9.604], [7.257, 13.806, 4.525], [7.868, 4.313, 5.693]]}}, "run_times": ["melt and quench on a learned NEP in LAMMPS, and an anneal on PET-MAD-S 1.6, 6 runs (100 atoms): 968 to 1,120 s each on 4 vCPUs (AMD EPYC).", "r²SCAN+rVV10 relaxation in VASP, 6 runs (100 atoms): 474 to 1,343 s each on 16 vCPUs (AMD EPYC, Intel Xeon).", "r²SCAN response to a field in VASP, 4 runs (100 atoms): 1,144 to 3,136 s each on 16 vCPUs (AMD EPYC, Intel Xeon).", "r²SCAN+rVV10 force constants in VASP, 4 runs (100 atoms): 494 to 716 s each on 16 vCPUs (AMD EPYC, Intel Xeon).", "r²SCAN+rVV10 elastic constants in VASP, 6 runs (100 atoms): 771 to 962 s each on 16 vCPUs (AMD EPYC, Intel Xeon).", "HSE06 levels in VASP, 4 runs (100 atoms): 150 to 224 s each on 16 vCPUs (AMD EPYC, Intel Xeon).", "r²SCAN optical spectrum in VASP, 4 runs (100 atoms): 440 to 1,213 s each on 16 vCPUs (AMD EPYC)."]}